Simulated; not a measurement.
{"formula": "Fe2Pt2Cu3", "space_group": "C2/m", "property": "Bader charges", "method": {"name": "r²SCAN, with Bader's analysis of the density", "program": "our DFT code", "known_error": "In our tests on over 100 crystals, our DFT code's and VASP's mean charges of an element differed by 0.01 e in the median, and by about 0.3 e at most, in perchlorates, where our DFT code's match a calculation with all the electrons."}, "notes": ["A Bader charge is not an oxidation state: in a salt it's usually smaller, and in an alloy it also counts how the atoms share the space.", "Our own script averages the atoms' charges, and gives any maximum of the density on a bond between two like atoms of a non-metal or metalloid to those atoms.", "Electrons between the atoms, as in an electride, count as an atom's unless the density has a maximum there.", "The values leave out spin–orbit coupling.", "The remaining notes are on the crystal's structure and ground state.", "r²SCAN puts the magnetic metals Cr, Fe and Co too low in energy beside many of their compounds, so one that has been made can seem unstable, most of all where that element is among its competing phases.", "r²SCAN can give a metal moments that are too large, or that the real one lacks, and can choose the wrong order."], "structure": {"cell": {"a": 8.243, "b": 3.686, "c": 6.023, "beta": 97.47}, "sites": [["Fe", "4i", 0.1427, 0, 0.4218], ["Pt", "4i", 0.4253, 0, 0.2816], ["Cu", "2a", 0, 0, 0], ["Cu", "4i", 0.2884, 0, 0.8654]], "relaxed_in": "r²SCAN", "starting_structure": "a calculated one from the Alexandria database"}, "values": {"mean_charges_e": {"Fe": 0.65, "Pt": -0.88, "Cu": 0.15}, "mean_basin_volumes_Å3": {"Fe": 10.5, "Pt": 18.2, "Cu": 11.1}}, "ground_state": {"method": "r²SCAN", "program": "our DFT code", "energy_above_hull_meV_per_atom": 54, "magnetic_order": "ferromagnetic"}, "run_times": {"this_property": ["Our DFT code, r²SCAN single point with Bader charges (7 atoms, 960 k-points, spin-polarised): 48 s on 16 vCPUs (AMD EPYC)."]}}